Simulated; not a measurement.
{"formula": "Sr2Bi2O2S3", "space_group": "C2/m", "property": "point defect", "of": {"defect": "O vacancy"}, "method": {"name": "r²SCAN supercell at one k-point, searched from several starting structures in PBEsol, corrected for its size, and set against HSE06's band edges", "program": "VASP 6.6.1, with our DFT code for the band edges and the permittivity, and pydefect 0.10.1 for the correction", "known_error": "Seven anion vacancies' levels were 0.6 eV from measured ones on average; formation energies were 0.5 eV off for Schottky and Frenkel pairs, nearly all in halides, and a like calculation of neutral oxygen vacancies was 0.8 eV off."}, "notes": ["Charges from +2 to −2 were calculated, in a supercell of 54 atoms whose images lie 10.0 Å apart. There, at one mean-value k-point, away from Γ, VASP relaxed ten defect structures with PBEsol, and then, with r²SCAN, the best at each charge that the defect held. A relaxation stops, often at its first step in the second functional, once it is predicted to gain under 4 meV more in the first or 8 meV in the second, and that gain is counted. One that runs out of steps may have up to 50 meV left. The size correction (after Kumagai and Oba) uses a static permittivity of 12 to 109 by axis.", "The remaining notes are on the crystal's structure and ground state.", "Without spin–orbit coupling, the gap in r²SCAN of a compound of Pb, Bi or Po can be far wider than the real one, as it is in PbTe and Bi₂Te₃.", "With spin–orbit coupling a gap in r²SCAN is usually too narrow, so it needn't be nearer the real one than the gap without."], "structure": {"cell": {"a": 13.143, "b": 3.981, "c": 9.514, "beta": 124.19}, "sites": [["Sr", "4i", 0.0981, 0, 0.3913], ["Bi", "4i", 0.3079, 0, 0.8642], ["O", "4i", 0.313, 0, 0.6509], ["S", "2a", 0, 0, 0], ["S", "4i", 0.3705, 0, 0.2865]], "relaxed_in": "r²SCAN", "starting_structure": "a calculated one, made by putting other elements into a structure from the Materials Project or the Crystallography Open Database and relaxing it with the learned potential PET-OMat"}, "values": {"host_band_gap_eV": 2.08, "stable_charges": [2, 0], "transition_levels": [{"charges": "+2/0", "above_valence_band_eV": 0.97, "below_conduction_band_eV": 1.11}], "formation_energy_with_fermi_level_at_valence_band_top_eV": {"+2": -0.47, "+1": 0.61, "0": 1.46}, "formation_energy_with_fermi_level_in_mid_gap_eV": 1.46, "growth_for_these_energies": {"favours_the_defect": "most", "chemical_potentials_from_elements_at_0_K_eV": {"O": -2.41}, "in_equilibrium_with": ["elemental Bi", "solid SrS from the Materials Project", "solid Sr₄Bi₆S₁₃ (structure by analogy)"]}, "opposite_growth": {"chemical_potentials_from_elements_at_0_K_eV": {"O": -2.4}, "in_equilibrium_with": ["elemental Bi", "solid Sr₄Bi₆S₁₃ (structure by analogy)", "solid SrSO₄ from the Materials Project"], "adds_to_formation_energy_eV": 0.01}, "capture_of_a_carrier": {"charge_before": 1, "captures": "hole", "zero_phonon_line_eV": 1.08, "relaxation_energy_eV": 1.17, "mean_phonon_energy_meV": 13, "huang_rhys_factor": 88.3, "classical_barrier_to_nonradiative_capture_eV": 0.0, "emission_peak_if_radiative_eV": null, "emission_width_at_300_K_eV": null}}, "ground_state": {"method": "r²SCAN", "program": "our DFT code", "energy_above_hull_meV_per_atom": 0, "magnetic_order": "none"}, "notes_on_the_results": {"notes": ["Aligned by the mean electrostatic potential, HSE06's valence-band top lies 0.25 eV below r²SCAN's, and its conduction-band bottom 0.04 eV above r²SCAN's, whose gap is 1.78 eV with the supercell's settings. These values leave out spin–orbit coupling, which narrows the ground state's gap by 0.47 eV. Unless it is said below, a deep level stays put while those edges move, so its depth changes by that edge's shift.", "The level (+2/0) takes more than one electron at once (negative U), and there the charge +1 lies 0.11 eV higher.", "At a charge of +2, its nearest Bi (at first 2.07 Å away) moves about 0.4 Å outwards, and its 3 nearest Sr (at first 2.45 to 2.50 Å away) move about 0.25 Å outwards. At a charge of 0, its nearest Bi (at first 2.07 Å away) moves about 0.15 Å inwards, and its 3 nearest Sr (at first 2.45 to 2.50 Å away) move about 0.1 Å outwards.", "At a charge of +1 the defect can capture a hole from the valence-band top, which frees 1.08 eV. The atoms then move, by 8.0 amu^½ Å in mass-weighted distance, and give 1.17 eV to phonons, which is more than that, so it gives off no light. Of that relaxation, 0.24 eV is the correction for the cell's size, mostly for the ions' polarisation beyond it. The motion and its forces are only those within the cell. By the forces that set off that motion, the phonons' mean energy is 13 meV, and so the Huang–Rhys factor is 88. The two states' parabolas cross 0.00 eV up, which is the classical barrier to capture without light. Any error in HSE06's gap passes into these energies. This capture is at the level (+2/+1), 1.08 eV above the valence-band top and 1.00 eV below the conduction-band bottom. That isn't among the levels above, since the state at a charge of +1 misses being stable by 0.11 eV where it comes nearest. In that state, with one unpaired electron and 66% of the atoms' spin on one Bi, its nearest Bi (at first 2.07 Å away) moves by under 0.05 Å on average, and its 3 nearest Sr (at first 2.45 to 2.50 Å away) move about 0.2 Å outwards. Stiff modes rule the phonons' mean energy, so the Huang–Rhys factor is a lower bound. In our tests in GaN, this method's emission peaks were 0.15 to 0.9 eV too low.", "O₂ is taken as no richer than at 1000 K and 1 bar, and all else is at 0 K. With the Fermi level less than 0.23 eV above the valence-band top its energy is below zero, so it would form until it had pushed the Fermi level back."]}, "run_times": {"this_property": ["Our DFT code, r²SCAN single point (9 atoms, 48 k-points): 7 s on 4 vCPUs (AMD EPYC).", "Our DFT code, HSE06 single point with band energies (9 atoms, 54 k-points, bands at 4 k-points): 1.7 min on 16 vCPUs (Intel Xeon).", "Our DFT code, r²SCAN single point with band energies (9 atoms, 108 k-points, bands at 4 k-points): 9 s on 4 vCPUs (Intel Xeon 6975P-C).", "Our DFT code, r²SCAN DFPT Γ-point phonons, permittivity and Born charges with their ground state (9 atoms, 81 k-points, further k-points of its own for the field's response): 54 s on 16 vCPUs (AMD EPYC).", "Our DFT code, r²SCAN DFPT Γ-point phonons with their ground state (9 atoms, 300 k-points): 41 s on 16 vCPUs (AMD EPYC).", "pydefect, finite-size charge corrections, 12 runs: 2 to 3 s each on 4 vCPUs (AMD EPYC), summing to 32 s.", "Its runs, timed or not, include those on the perfect crystal, and any on an element, but not those behind its hull of competing phases."]}}